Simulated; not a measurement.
{"formula": "BaPdWO6", "space_group": "P312", "property": "refractive index and optical absorption", "method": {"name": "r²SCAN by independent particles, moved to HSE06's gap, without excitons, local fields, phonons or spin–orbit coupling", "program": "dft", "known_error": "In our tests on 54 crystals with direct gaps over 1.2 eV, it missed the refractive index measured below the gap by 3% on average, while Abbe numbers were about a quarter too high, and absorption near the edge was often only half the measured."}, "notes": ["If p, d or f levels of W form a band edge, spin–orbit coupling mixes them, which can brighten a weak or forbidden transition, though not one that parity forbids, and can shrink the spread between polarisations.", "If this gap lies between the filled and the empty d levels of Pd, excitations within that shell can absorb light far below it.", "The onsets share the error of HSE06's gap. We have no test on such crystals, and in our tests on nine compounds of Pd, Pt or Ir without moments, none an oxide, fluoride or chloride, HSE06 missed the measured gap by 0.3 eV on average, either way.", "Coordinates of k are in the reciprocal axes of the conventional cell.", "The remaining notes are on the crystal's structure and ground state.", "In our tests on compounds of Rh, Ir, Pd, Pt or Au with oxygen or a halogen, the gap in r²SCAN was typically 30 to 50% narrower than HSE06's, which may itself be too wide."], "caution": "Some of these results are doubtful; see the notes after them.", "structure": {"cell": {"a": 5.256, "c": 5.719}, "sites": [["Ba", "1a", 0, 0, 0], ["Pd", "1d", "1/3", "2/3", 0.5], ["W", "1f", "2/3", "1/3", 0.5], ["O", "6l", 0.3895, 0.0112, 0.6897]], "relaxed_in": "r²SCAN", "starting_structure": "a calculated one from the Alexandria database"}, "values": {"refractive_index_at_long_wavelengths": 2.23, "electronic_permittivity": 4.96, "refractive_index_at_589_nm": 2.35, "refractive_index_at_589_nm_by_polarisation": {"across c": 2.44, "along c": 2.16}, "birefringence_at_long_wavelengths": 0.232, "birefringence_at_589_nm": 0.288, "abbe_number": 12, "onset_of_direct_absorption_at_1_per_μm_eV": 3.16, "onset_above_band_gap_eV": 0.09, "onset_of_direct_absorption_at_10_per_μm_eV": 3.52, "direct_absorption_at_589_nm_per_μm": 0, "efficiency_of_an_ideal_solar_cell_0.5_μm_thick_by_direct_absorption_percent": 2.9}, "ground_state": {"method": "r²SCAN", "program": "dft", "energy_above_hull_meV_per_atom": 79, "magnetic_order": "none"}, "notes_on_the_results": {"notes": ["Every transition is moved up by 1.25 eV, which makes the least direct gap 3.12 eV, as in HSE06. The band gap in HSE06 is 3.07 eV, and without phonons nothing is absorbed between the two.", "The transition across r²SCAN's least direct gap, at a point near k = (0.67, −0.33, 0.04), is weak: its Kane energy 2|p|²/m is 0.08 eV, as a mean over polarisations (0.00 across c and 0.24 along c). The first transition at that point whose mean Kane energy is 1 eV or more lies 1.94 eV higher.", "Some polarisation reaches 1 per μm at 3.12 eV, and at 3.30 eV all of them do, a spread of 0.18 eV. By axis, it is first reached at 3.30 eV across c and 3.12 eV along c.", "Up to 10 eV, the mean ε₂, smoothed by 0.1 eV, has peaks of 4.1 at 3.8 eV, 8.5 at 5.1 eV, 4.8 at 6.5 eV and 2.7 at 8.7 eV.", "Sunlight (AM1.5G) offers 1.5 mA/cm² above the band gap of 3.07 eV, of which a film 500 nm thick on a mirror, with no reflection at its front, absorbs 1.2. With only the radiative loss of a perfect absorber with that gap, a film's efficiency would be 2.9%.", "Spin–orbit coupling, which is left out, narrows the least direct gap by 0.08 eV, and may move the onsets by as much."]}, "run_times": {"this_property": ["HSE06 single point with band energies (9 atoms, 81 k-points, bands at 5 k-points): 20 s on 16 vCPUs (AMD EPYC).", "r²SCAN single point with independent-particle optics (9 atoms, 150 k-points, 75-point k-mesh for the optics, 84 bands, k·p interpolation between the k-points): 38 s on 4 vCPUs (AMD EPYC).", "r²SCAN single point with independent-particle optics (9 atoms, 150 k-points, 1 k-point for the optics, 29 empty bands): 16 s on 4 vCPUs (AMD EPYC).", "Together these used 8.9 vCPU-minutes."]}}